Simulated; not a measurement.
{"formula": "Gd3Cu2Ge4", "space_group": "C2/m", "property": "Mössbauer parameters", "of": {"nucleus": "155Gd"}, "method": {"name": "r²SCAN", "program": "dft", "known_error": "In our tests its isomer shifts missed 17 measured ones by 0.02 mm/s on average, of a range of 0.7."}, "notes": ["The parameters are for atoms at rest. Velocities are for the γ ray of 86.5 keV. The coupling is eQVzz, for the ground level's tabulated quadrupole moment Q of +1270 mb (Stone, IAEA, INDC(NDS)-0833, 2021). A site's number counts its element's sites in the structure's order.", "The isomer shift is against a source in SmPd₃, from the density at the nucleus by a straight line that is fitted to the measured shifts of 17 sites. Thirteen of those sites are in closely related silicides, and none is in an oxide. In our tests on three metals, Vzz was 0.4 to 1.6 times the measured one.", "Spin–orbit coupling is left out, which can move the gradients at and beside Gd. In our tests it moved some heavy elements' by next to nothing, and Bi's in Bi₂Se₃ by over half.", "The gradients are those of the magnetic state, whose order, uneven filling of the orbitals or slight distortion can give a site a gradient or an asymmetry that the structure's symmetry forbids.", "The remaining notes are on the crystal's structure and ground state.", "r²SCAN can choose the wrong magnetic order in a metal."], "values": {"sites": {"Gd1": {"isomer_shift_mm_per_s": 0.59, "quadrupole_coupling_mm_per_s": 2.36, "Vzz_1e21_V_per_m2": 5.35, "asymmetry": 0.24, "Vzz_axis": "along a (towards a neighbouring Ge)"}, "Gd2": {"isomer_shift_mm_per_s": 0.59, "quadrupole_coupling_mm_per_s": -1.22, "Vzz_1e21_V_per_m2": -2.78, "asymmetry": 0.13, "Vzz_axis": "at 19° to its shortest bond (to Cu)"}}, "mean_isomer_shift_mm_per_s": 0.59}, "structure": {"cell": {"a": 10.837, "b": 4.164, "c": 8.18, "beta": 101.44}, "sites": [["Gd", "2a", 0, 0, 0], ["Gd", "4i", 0.3386, 0, 0.3321], ["Cu", "4i", 0.3899, 0, 0.7164], ["Ge", "4i", 0.0631, 0, 0.387], ["Ge", "4i", 0.2865, 0, 0.9395]], "relaxed_in": "r²SCAN", "starting_structure": "a guess, made by putting other elements into another crystal's structure, and relaxing or resizing it with learned potentials"}, "ground_state": {"method": "r²SCAN", "program": "dft", "energy_above_hull_meV_per_atom": 0, "magnetic_order": "ferromagnetic"}, "notes_on_the_results": {"notes": ["No hyperfine field is given, since in our tests at Eu and Gd its contact part was 3 to 8 times the whole measured field."]}, "run_times": {"this_property": ["r²SCAN single point with electric field gradients, 2 runs (9 atoms, spin-polarised): 90 s (1,176 k-points) and 5.7 min (2,430 k-points) on 16 vCPUs."]}}